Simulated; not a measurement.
{"formula": "SrAu2Sn", "space_group": "P6_3/mmc", "property": "band gap", "method": {"name": "HSE06, without phonons or spin–orbit coupling", "program": "dft", "known_error": "In our tests HSE06 closed several narrow gaps, of up to 0.3 eV, and an optical one of 0.75 eV. A zero can also be false where the real crystal has a lower symmetry."}, "structure": {"cell": {"a": 4.721, "c": 10.452}, "sites": [["Sr", "2c", "1/3", "2/3", 0.25], ["Au", "4f", "1/3", "2/3", 0.5777], ["Sn", "2a", 0, 0, 0]], "relaxed_in": "r²SCAN", "starting_structure": "a calculated one from the Alexandria database"}, "values": {"band_gap_eV": 0.0, "band_gap_with_spin_orbit_eV": null}, "ground_state": {"method": "r²SCAN", "program": "dft", "energy_above_hull_meV_per_atom": 59, "band_gap_eV": 0.0, "band_gap_with_spin_orbit_eV": 0.0, "magnetic_order": "none"}, "notes_on_the_results": {"notes": ["HSE06 with spin–orbit coupling wasn't run, since so plain a metal would have no gap with it either.", "The remaining notes are on the crystal's structure and ground state.", "Another structure of this formula, one from Alexandria in space group Pnma, lies 29 meV per atom below the crystal."]}, "run_times": {"this_property": ["HSE06 single point with band energies (8 atoms, 108 k-points, bands at 7 k-points): 35 s on 16 vCPUs (AMD EPYC)."]}}